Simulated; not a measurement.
{"material": "amorphous In₅₇Hf₂₄Zn₁₂Ga₇ oxide", "family": "amorphous oxide semiconductors", "design": {"base": "In", "second": "Zn", "second_percent": 12, "third": "Ga", "third_percent": 7, "fourth": "Hf", "fourth_percent": 24}, "nominal_atomic_percent": {"Ga": 2.73, "Hf": 9.38, "In": 22.27, "O": 60.94, "Zn": 4.69}, "method": "The learned potential PET-MAD-S 1.6 cooled 6 melts of about 101 atoms (starting temperature 3900 to 4400 K) at 85 to 97 K/ps, with its pressure corrected to DFT's, to 45% of their starting temperature, and then to 300 K in a few ps. r²SCAN+rVV10 then relaxed each glass's atoms and volume at 0 K. Springs kept the hot anions from pairing. So fast a quench leaves more disorder than a real glass has, and the composition may really crystallise or unmix. VASP then calculated the cells in r²SCAN+rVV10 at one k-point, without spin. A cell counts as relaxed if no force is over 0.15 eV/Å. A learned potential proposes how the ions follow a strain or a field, and directions in which it slides are pinned. That can leave one cell's modulus a fifth too high. The moduli are Voigt's averages, an upper bound. Neighbours are counted within 1.32 times the cation's usual distance to its three nearest anions, and their means are over the cations. The mean bond length averages each kind of bond's median. The formation energy is from the elements' crystals and molecules, whose runs had their own cutoff and k-meshes, with no correction. The electrons' responses are plain r²SCAN's. ε∞ is from our DFT code, by perturbation theory on a 3×3×3 mesh, with the cells as VASP had relaxed them. The ions' part of κ is VASP's, with Born charges from a finite field at one k-point. The spectrum is VASP's, of independent electrons on a 3×3×3 mesh, with the empty bands raised by HSE06's shift. Tauc's line is fitted where α is 30,000 to 200,000 per cm, and no gap is given where it ends well below the cells' lowest transitions. The index is at 633 nm, from our DFT code's ε∞, with that spectrum's dispersion.", "check_against_measurements": {"summary": "Against measurements on dense films and bulk glasses of oxides and oxynitrides, this method's mean error, and its root-mean-square error in a change, were: density 1% low and 5% (45 cases); Young's modulus 18% low and 21% (29 cases); index 1% high and 3% (34 cases); dielectric constant κ 3% low and 37% (76 cases); Tauc gap 13% low and 23% (31 cases, and 1 with no value). Over amorphous materials of all sorts, they were 1% high and 2% for 50 bond lengths, and 1% high and 13% for 53 coordination numbers. No formation energy or thermal conductivity was compared. Those cases had ε∞ from VASP's finite field at one k-point, so the index and κ with our DFT code's ε∞ haven't been compared with measurements.", "properties": {"density": {"bar": "met", "least_change_taken_as_resolved": "12%"}, "Young's modulus": {"bar": "missed, with an error in a change of 21% (23% among films), against a bar of 11% and 64% for predicting no change", "least_change_taken_as_resolved": "26%"}, "refractive index": {"bar": "missed, with an error in a change of 4.1% among films, against a bar of 3.5% and 19% for predicting no change", "least_change_taken_as_resolved": "7%"}, "dielectric constant κ": {"bar": "missed, with an error in a change of 37% (45% among films), against a bar of 15% and 90% for predicting no change", "least_change_taken_as_resolved": "57%"}, "mean bond length": {"bar": "missed, with an error in a change of 2.7% among films, against a bar of 2% and 22% for predicting no change", "least_change_taken_as_resolved": "4%"}, "mean coordination number": {"bar": "missed, with an error in a change of 13% (15% among films), against a bar of 10% and 69% for predicting no change", "least_change_taken_as_resolved": "17%"}}}, "density_g_per_cm3": {"mean": 7.428, "standard_error": 0.078, "cells": 6}, "youngs_modulus_gpa": {"mean": 118.128, "standard_error": 2.655, "cells": 6}, "refractive_index": {"mean": 2.135, "standard_error": 0.004, "cells": 4}, "static_dielectric_constant": {"mean": 17.986, "standard_error": 0.265, "cells": 4}, "mean_coordination": {"mean": 5.603, "standard_error": 0.063, "cells": 6}, "mean_bond_length_angstrom": {"mean": 2.116, "standard_error": 0.005, "cells": 6}, "formation_energy_ev_per_atom": {"mean": -2.304, "standard_error": 0.014, "cells": 6}, "reuss_lower_bound_on_youngs_modulus_gpa": 110.819, "neighbours": {"Ga": {"O": {"number": 4.588, "median_distance_angstrom": 1.903}}, "Hf": {"O": {"number": 6.228, "median_distance_angstrom": 2.102}}, "In": {"O": {"number": 5.704, "median_distance_angstrom": 2.16}}, "O": {"Ga": {"number": 0.211, "median_distance_angstrom": 1.903}, "Hf": {"number": 0.959, "median_distance_angstrom": 2.102}, "In": {"number": 2.081, "median_distance_angstrom": 2.16}, "Zn": {"number": 0.338, "median_distance_angstrom": 2.017}}, "Zn": {"O": {"number": 4.464, "median_distance_angstrom": 2.017}}}, "notes_on_the_results": {"remarks": ["HSE06's highest filled and lowest empty levels at Γ, which may be a defect's, lie 3.09, 2.99, 2.81, 2.89 eV apart in the cells. It puts the six levels on each side of the gap 1.10 eV further apart, on average, than r²SCAN does.", "No Tauc gap is given, since the fitted line ends below the cells' lowest transitions.", "The cells' own indices are 2.134, 2.130, 2.147, 2.131, and those cells' mean density is 7.522 g/cm³."]}, "run_times": ["r²SCAN response to a field in our DFT code, 4 runs (100 to 103 atoms): 34 to 38 s each on one H100."]}